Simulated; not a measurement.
{"formula": "Sr2Sc2O5", "space_group": "P4/mmm", "property": "relaxed structure and formation energy", "method": {"name": "r²SCAN", "program": "dft", "known_error": "On oxides and halides in our tests, it missed measured formation enthalpies by 0.07 eV per atom and volumes by 1% on average. Its competing phases and elements may have used any of our builds. Put on one zero, their energies agreed within 0.13 meV per atom in nine of ten, but about one magnetic run in fifty ended in another state."}, "notes": ["A learned potential took the relaxation's first steps, and DFT finished it. No distortion of lower symmetry was looked for, except any that an order of spins or orbitals brings, so the crystal may be unstable against one.", "The hull is built from a list of measured and predicted phases of these elements, in the same method. Most of those were relaxed by a learned potential and then loosely by DFT, which in a few left the potential's cell as it was.", "In our tests the cohesive energies of 22 transition metals missed by 0.4 eV per atom on average, and a compound carries its elements' errors in proportion.", "A label such as Sr1 counts that element's sites, in the structure's order.", "The formation energy is relative to fcc Sr (ferromagnetic in r²SCAN, unlike the real metal; the moments lower that metal by about 8 meV per Sr atom), hcp Sc (ferromagnetic in r²SCAN, unlike the real metal; the moments lower that metal by about 40 meV per Sc atom) and O₂ molecules.", "Our list of phases has no other structure of this formula, so none was compared.", "The gap in r²SCAN is typically 20 to 30% too narrow, by our tests."], "structure": {"cell": {"a": 4.071, "c": 7.832}, "sites": [["Sr", "1a", 0, 0, 0], ["Sr", "1b", 0, 0, 0.5], ["Sc", "2h", 0.5, 0.5, 0.2496], ["O", "1c", 0.5, 0.5, 0], ["O", "4i", 0, 0.5, 0.2913]], "relaxed_in": "r²SCAN", "before_relaxation": {"source": "a calculated one from the Alexandria database", "space_group": "P4/mmm", "cell": {"a": 4.103, "c": 7.917}, "sites": [["Sr", "1a", 0, 0, 0], ["Sr", "1b", 0, 0, 0.5], ["Sc", "2h", 0.5, 0.5, 0.2491], ["O", "1c", 0.5, 0.5, 0], ["O", "4i", 0, 0.5, 0.2915]]}}, "values": {"formation_energy_eV_per_atom": -3.409, "energy_above_hull_meV_per_atom": 89, "cohesive_energy_eV_per_atom": 6.28, "band_gap_eV": 2.48, "gap_is_direct": true, "least_direct_gap_eV": 2.48, "density_g_per_cm3": 4.41, "volume_Å3_per_atom": 14.43, "magnetic_order": "none", "dimensions_of_bonding": 3, "is_polar": false, "nearest_neighbours_Å": {"Sc–O": 1.95, "Sr–O": 2.61}, "neighbours": {"Sr1": "12 O (4 at 2.88 and 8 at 3.06 Å) [SrO₁₂ cuboctahedron]", "Sr2": "8 O at 2.61 Å [SrO₈ cube]", "Sc": "5 O (1 at 1.95 and 4 at 2.06 Å) [ScO₅ square pyramid]", "O1": "2 Sc at 1.95 Å (180° apart) and 4 Sr at 2.88 Å", "O2": "2 Sc at 2.06 Å (162° apart) and 4 Sr (2 at 2.61 and 2 at 3.06 Å)"}, "shortest_distances_of_other_pairs_Å": {"Sr–Sc": 3.48, "Sc–Sc": 3.91, "Sr–Sr": 3.92}, "lowest_mixture_of_other_formulas": [{"formula": "SrSc2O4", "space_group": "Pnma", "share_of_atoms": 0.778, "formation_energy_eV_per_atom": -3.647, "structure_is_from": "the Materials Project"}, {"formula": "SrO", "space_group": "Fm-3m", "share_of_atoms": 0.222, "formation_energy_eV_per_atom": -2.976, "structure_is_from": "the Materials Project"}], "energy_above_that_mixture_meV_per_atom": 89}, "notes_on_the_results": {"notes": ["Through its 12 O, Sr1 shares faces with 6 Sr and 8 Sc, and corners with 12 Sr. Through its 8 O, Sr2 shares faces with 2 Sr, edges with 4 Sr and 8 Sc, and corners with 8 Sr. Through its 5 O, Sc shares faces with 4 Sr, edges with 4 Sr, and corners with 5 Sc (Sc–O–Sc 162 to 180°).", "No moments survive from a start with parallel spins.", "The band gap is direct, at M."]}, "run_times": {"relaxation_and_ground_state": ["The learned potential PET-MAD, first guess at the structure, which DFT may not use (9 atoms): 11 s on 4 vCPUs (Intel Xeon).", "r²SCAN single point, 2 runs (9 atoms): 9 s (294 k-points) and 11 s (64 k-points, spin-polarised) on 4 vCPUs (AMD EPYC).", "r²SCAN relaxation (9 atoms, 64 k-points, 6 steps): 9 s on 4 vCPUs (AMD EPYC).", "r²SCAN single point with band energies, 2 runs (9 atoms, 64 k-points): 8 s (bands at 3 k-points) and 14 s (bands at 65 k-points) on 4 vCPUs (AMD EPYC).", "Together these used 4.1 vCPU-minutes."]}}